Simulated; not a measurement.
{"formula": "Nb3Au", "space_group": "Pm-3n", "property": "relaxed structure and ground state", "method": {"name": "MS2", "program": "VASP 6.6.1", "in_general": "The crystal is relaxed with density functional theory in VASP, a plane-wave PAW code, using MS2, a meta-GGA functional, with spin. DFT starts from a learned potential's guess (PET-MAD or PET-OMat) where that lies near the starting structure, and from the starting structure too where the guess goes far. A few collinear magnetic orders are tried wherever a moment survives, and the relaxation keeps the starting symmetry unless such an order lowers it. All this is at 0 K, for perfectly ordered crystals, without zero-point energy, spin–orbit coupling, a Hubbard U or long-range dispersion forces. VASP gives the energies, forces and stresses, and our own optimiser moves the atoms and the cell, with the stress corrected for the finite cutoff. In our tests, runs on one structure settled in states up to 0.17 eV per atom apart, and volumes were up to 8% too small."}, "structure": {"cell": {"a": 5.19}, "sites": [["Nb", "6c", 0.25, 0, 0.5], ["Au", "2a", 0, 0, 0]], "relaxed_in": "MS2", "starting_structure": "a measured one from the Crystallography Open Database", "before_relaxation": {"space_group": "Pm-3n", "cell": {"a": 5.208}, "sites": [["Nb", "6c", 0.25, 0, 0.5], ["Au", "2a", 0, 0, 0]]}}, "values": {"volume_Å3_per_atom": 17.48, "density_g_per_cm3": 11.3, "formation_energy_eV_per_atom": -0.148, "band_gap_eV": 0.0, "magnetic_order": "none"}, "measured": ["Measured at an unlisted temperature: a = 5.208 Å (Flükiger et al., Physics Letters A, 1969; COD 1510254). The relaxed volume is 1.0% smaller."], "notes_on_the_results": {"notes": ["Relaxed Nb₃Au: space group Pm-3n, 8 atoms in the primitive cell, 17.48 Å³ per atom, 11.30 g/cm³", "Neighbours: Nb has 10 Nb (2 at 2.60 and 8 at 3.18 Å) and 4 Au at 2.90 Å. Au has 12 Nb at 2.90 Å [icosahedron].", "Formation energy: −0.148 eV per atom, from bcc Nb (space group Im-3m) and fcc Au (space group Fm-3m).", "Magnetism: no moments. No lower state came from starting with parallel or opposed spins.", "Band gap (MS2): none, so it is a metal. The density of states at the Fermi level, averaged over about 0.1 eV, is 1.67 per eV per atom."]}, "run_times": {"this_calculation": ["VASP, MS2 single point, 6 runs (8 atoms): from 96 s (32 k-points, spin-polarised, light settings) to 5.9 min (256 k-points, spin-polarised, light settings) on 4 vCPUs, summing to 20 min.", "VASP, MS2 single point, 3 runs (16 atoms, 128 k-points, spin-polarised, light settings): 8.8 to 13 min each on 16 vCPUs (AMD EPYC), summing to 31 min.", "The learned potential PET-OMat, finite-difference Hessian to precondition DFT's relaxation (8 atoms): 13 s on 4 vCPUs (AMD EPYC).", "VASP, MS2 relaxation (8 atoms, 128 k-points, 2 steps): 3.0 min on 4 vCPUs (Intel Xeon).", "VASP, MS2 single point with band energies (8 atoms, 500 k-points, bands at 48 k-points): 4.7 min on 4 vCPUs (Intel Xeon).", "Together these used 10 vCPU-hours."]}}